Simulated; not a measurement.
{"formula": "CaMgSi", "space_group": "Pnma", "property": "point defect", "of": {"defect": "interstitial H"}, "method": {"name": "DD-RSH-CAM supercell at one k-point, with the atoms held where r²SCAN left them after a search in PBEsol, and corrected for its size", "program": "VASP 6.6.1, with our DFT code for the band gap and the permittivities, and pydefect 0.10.1 for the correction", "known_error": "Hydrogen's levels were 0.13 eV from measured ones on average in eight semiconductors."}, "notes": ["Those differ slightly, which adds to the error of any difference between the runs, and can by itself fail a check.", "Only its likeliest places were calculated, so a lower one may have been missed. Only the nearest neighbours are listed, so longer bonds may be left out."], "caution": "Some of these results are doubtful; see the notes after them.", "structure": {"cell": {"a": 7.473, "b": 4.426, "c": 8.272}, "sites": [["Ca", "4c", 0.0189, 0.25, 0.1811], ["Mg", "4c", 0.1435, 0.25, 0.5639], ["Si", "4c", 0.271, 0.25, 0.8861]], "relaxed_in": "r²SCAN", "starting_structure": "a measured one from the Crystallography Open Database"}, "values": {"host_band_gap_eV": 0.21, "stable_charges": [1, -1], "further_charges_may_be_stable": true, "transition_levels": [{"charges": "+1/-1", "above_valence_band_eV": 0.02, "below_conduction_band_eV": 0.18}]}, "ground_state": {"method": "r²SCAN", "program": "our DFT code", "energy_above_hull_meV_per_atom": 0, "magnetic_order": "none"}, "notes_on_the_results": {"notes": ["Charges from +1 to −1 were calculated, in a supercell of 48 atoms whose images lie 11.1 Å apart. There, at one mean-value k-point, away from Γ, VASP relaxed eleven defect structures with PBEsol, and then, with r²SCAN, the best at each charge that the defect held. A relaxation stops, often at its first step in the second functional, once it is predicted to gain under 4 meV more in the first or 8 meV in the second, and that gain is counted. One that runs out of steps may have up to 50 meV left. The size correction (after Kumagai and Oba) uses a static permittivity of 24 to 28 by axis, from our DFT code's perturbation theory with r²SCAN. That functional gives this crystal a direct gap of only 0.18 eV, so the permittivity is a rough one, from a coarse k-mesh that avoids the points of high symmetry.", "VASP then ran DD-RSH-CAM on three of the defect's structures and on the perfect cell, with the atoms held. Those are the states that were stable in r²SCAN or might become so, and the hybrid hasn't tested any other charge. The valence-band top is the perfect cell's highest level, moved by r²SCAN's step from its k-point to the true top, and the gap of 0.2 eV is DD-RSH-CAM's by our DFT code. DD-RSH-CAM's share of exact exchange falls from 100% at short range to 6% at long range, which is the inverse of the crystal's electronic permittivity, and is half way between at 0.4 Å.", "As the Fermi level rises through the gap, the defect's charge goes from +1 to −1. (+1/−1) lies 0.02 eV above the valence-band top and 0.18 eV below the conduction-band bottom. It takes more than one electron at once, but there the charge 0 lies 0.02 eV higher by a hydrogen-like estimate, so near that a negative U isn't shown.", "Counting from the valence-band top, the study from r²SCAN's energies, in HSE06's gap of 0.3 eV, has (+1/−1) at 0.01 eV. That puts (+1/−1) 0.28 eV below HSE06's conduction-band bottom.", "At a charge of +1, it has 1 Si at 1.59 Å. At a charge of −1, it has 1 Mg at 1.86 Å and 3 Ca at 2.15 to 2.28 Å.", "The level (+1/−1) lies so near the valence-band top that the charge +1 may not be stable.", "The remaining notes are on the crystal's structure and ground state.", "Learned potentials relaxed some other structures of this formula and put them higher, and DFT didn't calculate them, so one may still be lower.", "In r²SCAN, a gap as narrow as this crystal's is often half the real one, or less."]}, "run_times": {"this_property": ["Our DFT code, r²SCAN DFPT permittivity and Born charges with their ground state (12 atoms, 144 k-points, further k-points of its own for the field's response): 87 s on 16 vCPUs (AMD EPYC).", "Our DFT code, RPA@r²SCAN dielectric matrix at one q-point with its ground state (12 atoms, 2 k-points, 1,141 empty bands, 150 eV screening cutoff): 32 s on 16 vCPUs (AMD EPYC).", "Our DFT code, DD-RSH-CAM single point (12 atoms, 54 k-points): 81 s on 16 vCPUs (AMD EPYC).", "Our DFT code, DD-RSH-CAM's screened stand-in single point with band energies, 4 runs (12 atoms, 54 k-points): from 86 s (bands at 1 k-point) to 2.1 min (bands at 4 k-points) on 16 vCPUs (AMD EPYC), summing to 6.7 min.", "Our DFT code, r²SCAN single point (12 atoms, 45 k-points): 5 s on 4 vCPUs (AMD EPYC).", "Our DFT code, HSE06 single point with band energies, 3 runs (12 atoms, 54 k-points): from 68 s (bands at 2 k-points) to 87 s (bands at 4 k-points) on 16 vCPUs (AMD EPYC), summing to 3.8 min.", "Our DFT code, r²SCAN single point with band energies (12 atoms, 72 k-points, bands at 4 k-points): 8 s on 4 vCPUs (AMD EPYC).", "Our DFT code, r²SCAN DFPT permittivity and Born charges with their ground state (12 atoms, 45 k-points): 84 s on 16 vCPUs (AMD EPYC).", "Our DFT code, r²SCAN DFPT Γ-point phonons with their ground state (12 atoms, 45 k-points): 5.2 min on 16 vCPUs (AMD EPYC).", "pydefect, finite-size charge corrections, 13 runs: 2 to 3 s each on 4 vCPUs, summing to 28 s.", "Its runs, timed or not, include those on the perfect crystal, and the semilocal search for the defect's structures."]}}